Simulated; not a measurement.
{"formula": "TmCd", "space_group": "Pm-3m", "property": "sound speeds, the Debye temperature, and rough estimates of the thermal conductivity", "method": {"name": "Christoffel's equation for sound, starting from the crystal as relaxed in rVV10", "program": "VASP 6.6.1", "run_in": "rVV10", "by_quantity": ["Debye temperature, longitudinal speed of sound, transverse speed of sound: rVV10, from the elastic constants"], "in_general": "The elastic constants, from strained cells in the ground state's own method, give the speeds and the Debye temperature. Cahill's model gives the conductivity of a glass, and Slack's formula a rough one for the crystal, with no scattering calculated and the anharmonicity guessed from Poisson's ratio. In our test on 51 measured crystals, with r²SCAN's elastic constants, Slack's was typically off by a factor of 2.6, either way. The ground state's own program gives the stresses. Our own scripts fit the elastic constants to them, and apply the published formulas.", "caveats": ["Our PAW files hold the 4f electrons of Tm in the core, as those of a trivalent ion, so its 4f moments and levels are left out unless a method treats that shell by name."]}, "structure": {"cell": {"a": 3.708}, "sites": [["Tm", "1a", 0, 0, 0], ["Cd", "1b", 0.5, 0.5, 0.5]], "relaxed_in": "rVV10", "starting_structure": "a measured one from the Crystallography Open Database"}, "values": {"longitudinal_sound_speed_of_a_polycrystal_in_km/s": 3.27, "shear_sound_speed_of_a_polycrystal_in_km/s": 1.72, "Debye_mean_of_the_sound_speeds_in_km/s": 1.87, "highest_sound_speed_in_any_direction_in_km/s": 3.64, "lowest_sound_speed_in_any_direction_in_km/s": 1.18, "acoustic_impedance_of_a_polycrystal_in_MRayl": 30.0, "Debye_temperature_from_the_elastic_constants_in_K": 189, "least_lattice_thermal_conductivity_at_300_K_by_Cahill's_model_in_W/(m_K)": 0.42, "lattice_thermal_conductivity_at_300_K_by_Slack's_formula_in_W/(m_K)": null}, "notes_on_the_results": {"notes": ["Sound, from the elastic constants by VASP's rVV10: in a polycrystal 3.27 km/s lengthwise and 1.72 in shear, from a bulk modulus of 62.3 GPa, a shear modulus of 27.0 GPa and a density of 9.17 g/cm³. Its acoustic impedance is 30.0 MRayl.", "The three waves' speeds in km/s are 2.94, 2.20 and 2.20 along a. Over all directions they range from 1.18 to 3.64.", "Debye temperature: 189 K, from a mean speed of 1.87 km/s, which is over the single crystal's directions and weights the slowest waves most.", "Cahill's model gives 0.42 W/(m K) at 300 K for the conductivity that its lattice would have as a glass, which is roughly the least that it could have.", "In rVV10 it is a metal, whose electrons carry and scatter heat, so Slack's estimate is left out."]}, "run_times": {"this_calculation": ["The learned potential PET-OMat, finite-difference Hessian to precondition DFT's relaxation, 2 runs (2 atoms): 1 s each on 4 vCPUs (Intel Xeon).", "VASP, rVV10 relaxation in a fixed cell for the elastic constants, 2 runs (2 atoms, 22×22×22 k-mesh, 1 step): 2.1 to 2.2 min each on 16 vCPUs (Intel Xeon).", "Together these used 71 vCPU-minutes."]}}